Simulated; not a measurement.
{"formula": "MgNiF4", "space_group": "I4_1md", "property": "relaxed structure and formation energy", "method": {"name": "r²SCAN+U (U = 2.4 eV on Ni)", "program": "dft", "known_error": "On oxides and halides with a U in our tests, it missed measured formation enthalpies by 0.03 eV per atom and volumes by 1% on average. Its competing phases and elements may have used any of our builds. Put on one zero, their energies agreed within 0.13 meV per atom in nine of ten, but about one magnetic run in fifty ended in another state."}, "notes": ["A learned potential took the relaxation's first steps, and DFT finished it. No distortion of lower symmetry was looked for, except any that an order of spins or orbitals brings, so the crystal may be unstable against one.", "The hull is built from a list of measured and predicted phases of these elements, in the same method. Most of those were relaxed by a learned potential and then loosely by DFT, which in a few left the potential's cell as it was.", "The energies of the metals with a U, and of O₂, F₂ and Cl₂, each have a shift that is fitted to measured formation enthalpies.", "In our tests on fluorides of Cr and Co, the method favoured the metal's higher valence by about 0.2 eV per metal atom, which bears on the energy above the hull.", "A label such as F1 counts that element's sites, in the structure's order.", "The formation energy is relative to hcp Mg, Ni's fitted energy and F₂'s fitted energy.", "In our tests on five chlorides and bromides, the gap in r²SCAN with a U was up to 1.5 eV too narrow. We have tested no fluoride, whose gap may be several eV too narrow.", "r²SCAN+U can choose the wrong magnetic order, or give one to a crystal that really has none."], "values": {"formation_energy_eV_per_atom": -3.078, "energy_above_hull_meV_per_atom": 1, "band_gap_eV": 5.21, "gap_is_direct": true, "least_direct_gap_eV": 5.21, "density_g_per_cm3": 4.0, "volume_Å3_per_atom": 11.0, "magnetic_order": "antiferromagnetic", "kind_of_order_is_decided_in_this_method": true, "net_moment_μB_per_formula_unit": 0.0, "dimensions_of_bonding": 3, "is_polar": true, "nearest_neighbours_Å": {"Mg–F": 1.98, "Ni–F": 2.0}, "neighbours": {"Mg": "6 F (2 at 1.98, 2 at 1.99 and 2 at 2.00 Å) [MgF₆ octahedron, angles 80 to 99°]", "Ni": "6 F (2 at 2.00, 2 at 2.01 and 2 at 2.02 Å) [NiF₆ octahedron, angles 79 to 100°]", "F1": "2 Ni at 2.00 and 2.01 Å and 1 Mg at 2.00 Å", "F2": "2 Mg at 1.98 and 1.99 Å and 1 Ni at 2.02 Å"}, "shortest_distances_of_other_pairs_Å": {"Mg–Ni": 3.04, "Mg–Mg": 3.62, "Ni–Ni": 3.62}, "lowest_mixture_of_other_formulas": [{"formula": "MgF2", "space_group": "P4_2/mnm", "share_of_atoms": 0.5, "formation_energy_eV_per_atom": -3.849, "structure_is_from": "the Materials Project"}, {"formula": "NiF2", "space_group": "P4_2/mnm", "share_of_atoms": 0.5, "formation_energy_eV_per_atom": -2.309, "structure_is_from": "the Materials Project"}], "energy_above_that_mixture_meV_per_atom": 1}, "structure": {"cell": {"a": 6.57, "c": 6.117}, "sites": [["Mg", "4a", 0, 0, 0], ["Ni", "4a", 0, 0, 0.4972], ["F", "8b", 0, 0.196, 0.7504], ["F", "8b", 0, 0.1982, 0.2456]], "relaxed_in": "r²SCAN+U (U = 2.4 eV on Ni)", "before_relaxation": {"source": "a calculated one from the Alexandria database", "space_group": "I4_1md", "cell": {"a": 6.645, "c": 6.199}, "sites": [["Mg", "4a", 0, 0, 0], ["Ni", "4a", 0, 0, 0.4967], ["F", "8b", 0, 0.1956, 0.7504], ["F", "8b", 0, 0.1976, 0.2461]]}}, "notes_on_the_results": {"notes": ["Through its 6 F, Mg shares edges with 2 Ni, and corners with 4 Mg (Mg–F–Mg 132°) and 4 Ni. Through its 6 F, Ni shares edges with 2 Mg, and corners with 4 Mg and 4 Ni (Ni–F–Ni 129°).", "Another structure of this formula, one from the Materials Project in space group I4/mcm, lies 163 meV per atom above the crystal.", "The relaxed crystal is itself among the listed phases, one from Alexandria.", "Occupations of the d shells' natural orbitals, out of 1 for each spin, with U = 2.4 eV on Ni: Ni, majority 1.00 × 5 and minority 1.00 × 3, 0.10 × 2.", "The band gap is direct, at the zone-boundary point k = (1, 0, 0). Here k is in the reciprocal axes of the conventional cell."]}, "run_times": {"relaxation_and_ground_state": ["The learned potential PET-OMat, first guess at the structure, which DFT may not use (12 atoms): 7 s on 4 vCPUs (AMD EPYC).", "r²SCAN+U single point, 9 runs: from 6 s (12 atoms, 4×4×4 k-mesh, light settings) to 29 s (12 atoms, 7×7×7 k-mesh, spin-polarised) on 4 vCPUs (AMD EPYC), summing to 2.6 min.", "r²SCAN+U single point (12 atoms, 7×7×7 k-mesh, spin-polarised): 13 s on 16 vCPUs (AMD EPYC).", "r²SCAN+U relaxation, 2 runs (12 atoms, 4×4×4 k-mesh, spin-polarised, 5 steps): 19 to 20 s each on 4 vCPUs (AMD EPYC).", "r²SCAN+U single point with band energies, 2 runs (12 atoms, 7×7×7 k-mesh, spin-polarised): 12 s (bands at 5 k-points) and 20 s (bands at 97 k-points) on 16 vCPUs (AMD EPYC).", "Together these used 26 vCPU-minutes."]}}